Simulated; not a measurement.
{"formula": "Ca5Pu3N8", "space_group": "R-3m", "property": "phonon spectrum", "method": {"name": "harmonic phonons by finite displacements in r²SCAN", "program": "The DFT code for the forces and phonopy 4.13 for the interpolation, with our own scripts for the force constants and sums", "known_error": "Our tests against measurement had no spectrum whose electrons changed their state."}, "notes": ["Wavevectors q are in the reciprocal axes of the conventional cell.", "The vibrations are calculated without spin–orbit coupling, which can shift them with such heavy atoms.", "We haven't tested the vibrations of any compound of Np, Pu, Am or Cm against measurement.", "The remaining notes are on the crystal's structure and ground state.", "A partly filled 5f shell has several states in r²SCAN, and a calculation can end in one that is up to 0.1 eV per atom above the lowest, with another gap and another ranking of the magnetic orders. In our tests, r²SCAN's volumes for metals with moments on plutonium ran from 6% too small to 10% too large.", "The ground state's moments on plutonium are the spins alone, without the orbital moments that spin–orbit coupling brings. The real moments on plutonium, and their order, may be quite different, and in many such metals they vanish.", "DFT can miss strong correlation in the 5f bands of plutonium, so the real states at the Fermi level may be quite different.", "r²SCAN can give a metal moments that are too large, or that the real one lacks, and can choose the wrong order."], "caution": "Some of these results are doubtful; see the notes after them.", "values": {"has_imaginary_modes": null, "highest_frequency_cm-1": null, "mean_frequency_cm-1": null, "zero_point_energy_meV_per_atom": null, "vibrational_entropy_J_per_K_mol_atoms": null, "isochoric_heat_capacity_J_per_K_mol_atoms": null}, "structure": {"cell": {"a": 6.954, "c": 16.965}, "sites": [["Ca", "3a", 0, 0, 0], ["Ca", "3b", 0, 0, 0.5], ["Ca", "9d", 0.5, 0, 0.5], ["Pu", "9e", 0.5, 0, 0], ["N", "6c", 0, 0, 0.2586], ["N", "18h", 0.1555, 0.8445, 0.5946]], "relaxed_in": "r²SCAN", "starting_structure": "a calculated one from the Alexandria database"}, "ground_state": {"method": "r²SCAN", "program": "dft", "energy_above_hull_meV_per_atom": 2, "magnetic_order": "ferromagnetic", "kind_of_order_is_decided_in_this_method": false}, "notes_on_the_results": {"notes": ["The spectrum isn't settled, since shifts of the atoms by about 0.003 Å changed the energy or the moments by more than harmonic forces allow.", "So the following numbers, which the forces give all the same, don't count as values. They may be far off, and show neither that the crystal is stable nor that it would distort. They were found by frozen waves at 4 distinct wavevectors, interpolated by phonopy from a superlattice that is at least 13 Å across. The lowest mode is 1355i cm⁻¹ at Γ.", "At Γ the optical modes are at 1355i (×2), 267i, 46 (×2), 104, 104 (×2), 132 (×2), 141 (×2), 159, 161, 174 (×2), 179, 210 (×2), 234 (×2), 243, 266 (×2), 268, 271, 294, 296 (×2), 333 (×2), 335, 343, 347 (×2), 372 (×2), 378, 412 (×2), 417 (×2), 426, 520 and 528 cm⁻¹. The whole spectrum's top is 643 cm⁻¹.", "On the zone's boundary, where a wave doubles the cell, the lowest mode at each point is 1100i cm⁻¹ at q = (0, 0, 3/2), 990i cm⁻¹ at q = (1/2, 0, 1/2) and 645i cm⁻¹ at q = (0, 1/2, 1).", "With every imaginary mode, which is 10.4% of all, taken as a real one of the same size, the sums over the zone give a mean frequency of 301 cm⁻¹, a zero-point energy of 55.9 meV per atom, and at 298 K an entropy of 22.3 and a heat capacity of 20.6 J/(K·mol of atoms).", "The remaining notes are on the crystal's structure and ground state.", "The magnetic order is undecided, since the lowest states are too close to rank with confidence.", "The ground state's bands, in r²SCAN, touch or overlap only slightly, and that functional can close a real gap.", "Spin–orbit coupling takes the ground state's density of states at the Fermi level from 0.15 to 0.21 per eV per atom."]}, "run_times": {"this_property": ["r²SCAN single point, 19 runs (16 atoms, 6×6×6 k-mesh, spin-polarised): 58 s to 33 min each on 16 vCPUs (Intel Xeon), summing to 7.1 h.", "r²SCAN single point, 35 runs (32 atoms, 108 k-points, spin-polarised): 13 to 65 min each on 32 vCPUs, summing to 17 h.", "r²SCAN single point, with its SCF unconverged, 70 runs (32 atoms, 108 k-points, spin-polarised): 9.9 to 61 min each on 16 vCPUs, summing to 37 h.", "phonopy, phonon spectrum and thermal properties from given force constants (16 atoms): 2 s on 4 vCPUs (AMD EPYC).", "Together these used 1250 vCPU-hours."]}}